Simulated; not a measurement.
{"formula": "LuSeI", "space_group": "Pmmn", "property": "band gap under pressure", "method": {"name": "r²SCAN+rVV10, from cells of slightly less and more volume with the shape and atoms relaxed, at 0 K", "program": "dft", "known_error": "In our tests of r²SCAN on nine mostly stiff crystals without moments, the gap's dE/d ln V was on average 1.0 eV from the measured one and its dE/dP 7 meV per GPa, though a soft crystal's error per GPa can be many times that."}, "notes": ["Its molecules, chains or layers are only weakly bound to one another, so the modulus, and any slope per GPa, is rough.", "The slopes leave out spin–orbit coupling, which can change them.", "The remaining notes are on the crystal's structure and ground state.", "The gap in r²SCAN+rVV10 is typically 20 to 30% too narrow, by our tests.", "With spin–orbit coupling a gap in r²SCAN+rVV10 is usually too narrow, so it needn't be nearer the real one than the gap without."], "values": {"gap_slope_with_pressure_meV_per_GPa": -153, "gap_slope_with_log_volume_eV": 2.33, "least_direct_gap_slope_with_log_volume_eV": 2.33, "hydrostatic_bulk_modulus_GPa": 15.2}, "structure": {"origin_choice": 2, "cell": {"a": 4.11, "b": 5.523, "c": 8.805}, "sites": [["Lu", "2a", 0.25, 0.25, 0.1227], ["Se", "2b", 0.25, 0.75, 0.0932], ["I", "2b", 0.25, 0.75, 0.6341]], "relaxed_in": "r²SCAN+rVV10", "starting_structure": "a calculated one, made by putting other elements into a structure from the Materials Project or the Crystallography Open Database and relaxing it with the learned potential PET-OMat"}, "ground_state": {"method": "r²SCAN+rVV10", "program": "dft", "energy_above_hull_meV_per_atom": 0, "band_gap_eV": 2.46, "band_gap_with_spin_orbit_eV": 2.24, "magnetic_order": "none"}, "notes_on_the_results": {"notes": ["With 2% less and more volume (steps of 0.02 in ln V), and the shape and atoms relaxed, the pressure changes by +0.33 and −0.28 GPa, which is a bulk modulus of 15.2 GPa. Each 1% of volume changes a by 0.10%, b by 0.03% and c by 0.87%.", "The r²SCAN+rVV10 gap changes by −48 meV when squeezed and by +45 meV when stretched, so dE/d ln V is 2.33 eV and dE/dP is −152.9 meV per GPa.", "The gap stays direct, so the least direct gap has nearly the same slope."]}, "run_times": {"this_property": ["r²SCAN+rVV10 relaxation in a fixed cell, 6 runs (6 atoms, 180 k-points): from 5 s to 21 s (both of those: 4 steps) on 16 vCPUs, summing to 71 s.", "r²SCAN+rVV10 single point with band energies, 3 runs (6 atoms, 48 k-points, bands at 58 k-points): 21 s each on 4 vCPUs (Intel Xeon), summing to 63 s.", "Together these used 23 vCPU-minutes."]}}